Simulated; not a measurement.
{"formula": "Ti5NbRh6", "space_group": "Immm", "property": "plasma frequency and Fermi velocity", "method": {"name": "r²SCAN", "program": "The DFT code and BoltzTraP2 26.3.1", "known_error": "In our tests on 28 metals, its plasma frequencies missed the measured ones by 13% in the median and were mostly too high, most of all in the magnets Fe and FeSn, at 1.7 and 2.6 times the measured."}, "notes": ["BoltzTraP2 interpolated the bands from 1319 irreducible k-points. The sums over the Fermi surface are at 300 K, without spin–orbit coupling. The plasma frequency is Drude's, unscreened. All electrons are taken to have one mean free path λ, which isn't calculated. Correlations that make electrons heavier are left out."], "values": {"plasma_frequency_eV": 3.4, "rms_fermi_velocity_1e5_m_per_s": 3.71, "resistivity_times_mean_free_path_1e-16_ohm_m2": 18.6, "lowest_plasma_frequency_eV": 3.15, "highest_plasma_frequency_eV": 3.59, "resistivity_times_mean_free_path_along_best_axis_1e-16_ohm_m2": 15.4, "resistivity_times_mean_free_path_along_worst_axis_1e-16_ohm_m2": 25.1}, "structure": {"cell": {"a": 4.201, "b": 6.953, "c": 12.177}, "sites": [["Ti", "2a", 0, 0, 0], ["Ti", "4i", 0, 0, 0.3573], ["Ti", "4j", 0.5, 0, 0.1861], ["Nb", "2d", 0.5, 0, 0.5], ["Rh", "4h", 0, 0.2884, 0.5], ["Rh", "8l", 0, 0.2245, 0.1683]], "relaxed_in": "r²SCAN", "starting_structure": "a calculated one from the Alexandria database"}, "ground_state": {"method": "r²SCAN", "program": "dft", "energy_above_hull_meV_per_atom": 0, "magnetic_order": "none"}, "notes_on_the_results": {"notes": ["The plasma frequency is 3.59 eV along a, 3.43 along b and 3.15 along c, with a root mean square of 3.40. On their own k-mesh, these sums have 0.48 states per eV and atom at the Fermi level.", "The resistivity times λ is 15.4 × 10⁻¹⁶ Ω m² along b, 17.6 along a and 25.1 along c, with a harmonic mean of 18.6."]}, "run_times": {"this_property": ["r²SCAN single point with band energies, 8 runs (12 atoms, 240 k-points): from 10 s (bands at 93 k-points) to 25 s (bands at 320 k-points) on 16 vCPUs (AMD EPYC), summing to 2.6 min.", "BoltzTraP2, band interpolation and Boltzmann transport, 4 runs (12 atoms, 7 bands): from 5 s (93 irreducible k-points) to 13 s (1,319 irreducible k-points) on 4 vCPUs (AMD EPYC), summing to 31 s.", "Together these used 43 vCPU-minutes."]}}